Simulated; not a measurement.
{"formula": "Ba3Ta2Se9", "space_group": "P2_1/c", "property": "spin–orbit splittings at the band edges", "method": {"name": "r²SCAN with spin–orbit coupling", "program": "dft", "known_error": "In our tests on 11 semiconductors with no atom heavier than tellurium, r²SCAN's split-off energies were typically 5% under the measured ones (in Carrier and Wei, arXiv:cond-mat/0403409), while its gaps are usually too narrow, and its spin splittings have had only one test against measurement (Sakano et al., arXiv:1205.3005)."}, "notes": ["The bands, and so the gap, were made self-consistent with spin–orbit coupling, with no atom moved.", "The crystal has an inversion, which with time reversal keeps every level twofold, so no band's spins are split.", "Coordinates of k are in the reciprocal axes of the conventional cell.", "The remaining notes are on the crystal's structure and ground state.", "The gap in r²SCAN+rVV10 is typically 20 to 30% too narrow, by our tests."], "structure": {"cell": {"a": 7.366, "b": 12.394, "c": 17.605, "beta": 97.38}, "sites": [["Ba", "4e", 0.2381, 0.0871, 0.0848], ["Ba", "4e", 0.2475, 0.0638, 0.4175], ["Ba", "4e", 0.2505, 0.7477, 0.7472], ["Ta", "4e", 0.2163, 0.0624, 0.8508], ["Ta", "4e", 0.2757, 0.0682, 0.6527], ["Se", "4e", -0.0006, 0.0232, 0.2501], ["Se", "4e", 0.0073, 0.652, 0.5808], ["Se", "4e", 0.0084, 0.1932, 0.6175], ["Se", "4e", 0.195, 0.5841, 0.0703], ["Se", "4e", 0.2467, 0.2304, 0.7553], ["Se", "4e", 0.3185, 0.5787, 0.4385], ["Se", "4e", 0.4624, 0.21, 0.8798], ["Se", "4e", 0.4954, 0.5136, 0.2566], ["Se", "4e", 0.4897, 0.1611, 0.5816]], "relaxed_in": "r²SCAN+rVV10", "starting_structure": "a measured one from the Crystallography Open Database"}, "values": {"r²SCAN_gap_without_the_coupling_eV": 1.53, "r²SCAN_gap_with_the_coupling_eV": 1.49, "valence_top_at": "Γ", "conduction_bottom_at": "near k = (0, 0, 0.25)", "valence_spin_splitting_meV": 0, "valence_spin_splitting_coefficient_α_eV_Å": 0, "conduction_spin_splitting_meV": 0, "conduction_spin_splitting_coefficient_α_eV_Å": 0}, "measured": ["Measured: band gap 1.6 eV (monoclinic Ba3TM2Se9 type, powder, 298 K, UV-vis diffuse reflectance)."], "ground_state": {"method": "r²SCAN+rVV10", "program": "dft", "energy_above_hull_meV_per_atom": 0, "magnetic_order": "none"}, "notes_on_the_results": {"notes": ["Without the coupling, neither edge is a threefold level that lies clear of the other bands, so no split-off energy is given."]}, "run_times": {"this_property": ["r²SCAN single point, 2 runs (56 atoms): 28 s (6 k-points) and 66 s (30 k-points) on 16 vCPUs (Intel Xeon).", "r²SCAN single point with band energies, 3 runs (56 atoms, 6 k-points): from 28 s (bands at 11 k-points) to 2.0 min (bands at 33 k-points) on 16 vCPUs, summing to 3.1 min.", "r²SCAN+SOC single point with band energies (56 atoms, 6 k-points, with a search for the band edges over many further k-points): 2.4 min on 16 vCPUs (AMD EPYC).", "Together these used 1.9 vCPU-hours."]}}